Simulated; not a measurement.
{"formula": "Co2Pt", "space_group": "Cm", "property": "magnetic ground state among collinear orders", "method": {"name": "r²SCAN", "program": "dft", "known_error": "On metals of V to Ni other than oxides and halides in our tests, it told rightly whether a magnet has a net moment or is an antiferromagnet in 82 of 96, made strong magnets' net moments 14% too large on average, and gave moments to 13 of 22 that have no magnetic order. Its competing phases and elements may have used any of our builds. Put on one zero, their energies agreed within 0.13 meV per atom in nine of ten, but about one magnetic run in fifty ended in another state."}, "notes": ["The moments are spins alone, and a site's is that within a sphere whose radius is about 0.4 of its atom's shortest bond.", "A label such as Co1 counts that element's sites, in the structure's order.", "The values with spin–orbit coupling rest on a further run, with no atom moved and the spins started along c. All the others leave it out.", "Moments that are too large can reverse the polarisation's sign, as they do in iron.", "r²SCAN puts the magnetic metals Cr, Fe and Co too low in energy beside many of their compounds, so one that has been made can seem unstable, most of all where that element is among its competing phases.", "In our tests r²SCAN made most magnetic metals' net moments too large, a few by over half. A weak moment can be several times too large, and even a large one may not be real."], "caution": "Some of these results are doubtful; see the notes after them.", "structure": {"cell": {"a": 9.507, "b": 2.648, "c": 6.157, "beta": 104.1}, "sites": [["Co", "2a", 0, 0, 0], ["Co", "2a", 0.0605, 0, 0.6193], ["Co", "2a", 0.342, 0, 0.6778], ["Co", "2a", 0.6735, 0, 0.3573], ["Pt", "2a", 0.3984, 0, 0.2951], ["Pt", "2a", 0.7187, 0, 0.9437]], "relaxed_in": "r²SCAN", "starting_structure": "a calculated one from the Alexandria database"}, "values": {"magnetic_order": "ferromagnetic", "kind_of_order_is_decided_in_this_method": true, "net_moment_μB_per_formula_unit": 4.22, "magnetisation_T": 1.31, "site_moments_μB": {"Co1": 2.08, "Co2": 2.04, "Co3": 2.06, "Co4": 2.1, "Pt1": 0.39, "Pt2": 0.38}, "spin_polarisation_at_fermi_level_percent": -64, "with_spin_orbit": {"sizes_of_spin_moments_μB": {"Co": 2.07, "Pt": 0.38}, "net_spin_moment_μB_per_formula_unit": 4.23}, "without_it_on_the_same_k_points": {"sizes_of_spin_moments_μB": {"Co": 2.08, "Pt": 0.39}, "net_spin_moment_μB_per_formula_unit": 4.24}, "list_of_orders": [{"order": "parallel spins", "energy_meV_per_magnetic_atom": 0}, {"order": "spins opposed in none of the Co2–Co4 pairs at 2.52 Å, none of the Co1–Co2 pairs at 2.55 Å, none of the Co1–Co3 pairs at 2.55 Å, none of the Co3–Co4 pairs at 2.58 Å and all of the Co1–Co4 pairs at 2.75 Å", "energy_meV_per_magnetic_atom": 93}, {"order": "spins opposed in none of the Co2–Co4 pairs at 2.52 Å, none of the Co1–Co2 pairs at 2.55 Å, none of the Co1–Co3 pairs at 2.55 Å, all of the Co3–Co4 pairs at 2.58 Å and none of the Co1–Co4 pairs at 2.75 Å", "energy_meV_per_magnetic_atom": 146}, {"order": "spins opposed in all of the Co2–Co4 pairs at 2.52 Å, none of the Co1–Co2 pairs at 2.55 Å, none of the Co1–Co3 pairs at 2.55 Å, all of the Co3–Co4 pairs at 2.58 Å and none of the Co1–Co4 pairs at 2.75 Å", "energy_meV_per_magnetic_atom": 171}]}, "ground_state": {"method": "r²SCAN", "program": "dft", "energy_above_hull_meV_per_atom": 74}, "notes_on_the_results": {"notes": ["By their coarse meshes of k-points, the list's energies can be several meV off.", "The polarisation is averaged over about 0.1 eV, and is negative since it favours the minority spin.", "Another structure of this formula, one from Alexandria in space group Pnma, lies 34 meV per atom below the crystal.", "This is the lowest state found from 37 collinear starts. The list's distances and energies, per Co, are from rougher runs with fewer k-points, on the structure relaxed from parallel spins. With the two compared states relaxed and with the full k-points, the best other state lies 80 meV per Co higher. The list leaves out further states, from +147 up."]}}